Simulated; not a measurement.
{"formula": "As2TeSe2", "space_group": "C2/m", "property": "Seebeck coefficient against doping and temperature", "of": {"carriers": "holes"}, "method": {"name": "Boltzmann equation at a constant relaxation time, on r²SCAN's bands with spin–orbit coupling and without rVV10", "program": "The DFT code and BoltzTraP2 26.3.1", "known_error": "In our tests on 18 doped crystals with gaps under 1 eV in r²SCAN, it missed 76 measured coefficients by 24 μV/K in the median, and nine in ten by under 100. Our checks add no k-points between the lines that a note describes, so a value can occasionally be off by several times what they show, above all where many bands cross near an edge, as in a supercell."}, "notes": ["Each mass is that of one parabolic band with as many holes and the same conductivity or Seebeck coefficient. Those are of the holes alone, and count the undoped crystal's own among them.", "The values without an axis are for grains of all orientations side by side. In so low a symmetry the axes are the conductivity's principal ones, which are found anew at each doping and temperature.", "While one sign of carrier conducts, the coefficient depends on how the relaxation time changes with energy, and not on its length. The second set of values has scattering in proportion to the density of states, which in doped crystals missed measurements by more, nearly always falling short, and sometimes had the wrong sign.", "The highest power factor is sought among the dopings of 10¹⁷ to 10²¹ per cm³ that give the coefficient the carriers' own sign, and leave the Fermi level within 0.5 eV of the gap.", "Doping only moves the Fermi level in the static crystal's bands, which is crude at 10²¹ per cm³. Phonon drag and polarons are left out, and whether the crystal can be so doped or so heated isn't calculated.", "The remaining notes are on the crystal's structure and ground state.", "Without spin–orbit coupling, a narrow gap in r²SCAN+rVV10 of a compound of Sb, Te, Hg or Tl can be too wide as well as too narrow."], "caution": "Some of these results are doubtful; see the notes after them.", "structure": {"cell": {"a": 14.327, "b": 3.842, "c": 9.507, "beta": 94.86}, "sites": [["As", "4i", 0.1178, 0, 0.4333], ["As", "4i", 0.2952, 0, 0.8632], ["Te", "4i", 0.4738, 0, 0.7213], ["Se", "4i", 0.1373, 0, 0.9653], ["Se", "4i", 0.2662, 0, 0.3298]], "relaxed_in": "r²SCAN+rVV10", "starting_structure": "a calculated one, made by putting other elements into a structure from the Materials Project or the Crystallography Open Database and relaxing it with the learned potential PET-OMat"}, "values": {"net_doping_per_cm3": [1e+18, 1e+19, 1e+20, 1e+21], "seebeck_coefficient_microvolt_per_K": {"300 K": [492, 304, 161, 65], "600 K": [598, 455, 270, 119], "900 K": [-191, 372, 330, 157]}, "seebeck_coefficient_with_scattering_by_density_of_states_microvolt_per_K": {"300 K": [382, 190, null, 29], "600 K": [375, 323, 141, 48], "900 K": [-371, null, 210, 80]}, "seebeck_coefficient_by_axis_microvolt_per_K": {"best conducting": {"300 K": [468, 278, 131, 71], "600 K": [580, 420, 236, 120], "900 K": [-315, 272, 306, 155]}, "second": {"300 K": [524, 335, 186, 59], "600 K": [564, 474, 286, 116], "900 K": [-132, 383, 335, 164]}, "third": {"300 K": [522, 333, 190, 64], "600 K": [677, 488, 300, 121], "900 K": [222, 504, 355, 153]}}, "conductivity_over_relaxation_time_1e18_per_ohm_m_s": {"300 K": [0.055, 0.52, 4.0, 22], "600 K": [0.032, 0.3, 2.8, 20], "900 K": [0.2, 0.27, 2.2, 18]}, "conductivity_over_relaxation_time_by_axis_1e18_per_ohm_m_s": {"best conducting": {"300 K": [0.09, 0.85, 5.7, 24], "600 K": [0.04, 0.39, 3.4, 22], "900 K": [0.34, 0.31, 2.4, 20]}, "second": {"300 K": [0.042, 0.41, 3.6, 23], "600 K": [0.032, 0.29, 2.8, 20], "900 K": [0.19, 0.29, 2.3, 18]}, "third": {"300 K": [0.032, 0.31, 2.7, 19], "600 K": [0.023, 0.23, 2.2, 18], "900 K": [0.077, 0.21, 2.0, 17]}}, "undoped_seebeck_coefficient_microvolt_per_K": {"300 K": -518, "600 K": -369, "900 K": -276}, "undoped_seebeck_coefficient_with_scattering_by_density_of_states_microvolt_per_K": {"300 K": null, "600 K": -539, "900 K": -380}, "undoped_seebeck_coefficient_by_axis_microvolt_per_K": {"best conducting": {"300 K": -922, "600 K": -517, "900 K": -364}, "second": {"300 K": null, "600 K": -272, "900 K": -228}, "third": {"300 K": 970, "600 K": 369, "900 K": 85}}, "undoped_conductivity_over_relaxation_time_1e18_per_ohm_m_s": {"300 K": 7.1e-06, "600 K": 0.014, "900 K": 0.23}, "undoped_conductivity_over_relaxation_time_by_axis_1e18_per_ohm_m_s": {"best conducting": {"300 K": 1.2e-05, "600 K": 0.026, "900 K": 0.41}, "second": {"300 K": 8.3e-06, "600 K": 0.014, "900 K": 0.21}, "third": {"300 K": 1.4e-06, "600 K": 0.0033, "900 K": 0.072}}, "undoped_carriers_of_each_sign_per_cm3": {"300 K": 37000000000000.0, "600 K": 9.8e+16, "900 K": 2e+18}, "fermi_level_below_the_valence_band_top_eV": {"300 K": [-0.08, -0.01, 0.06, 0.18], "600 K": [-0.25, -0.13, 0.0, 0.16], "900 K": [-0.38, -0.27, -0.09, 0.13]}, "conductivity_mass_in_electron_masses": {"300 K": [0.52, 0.54, 0.7, 1.3], "600 K": [0.92, 0.93, 1.0, 1.4], "900 K": [1.2, 1.2, 1.3, 1.5]}, "seebeck_mass_in_electron_masses": {"300 K": [0.99, 1.0, 1.5, 2.2], "600 K": [1.7, 1.7, 1.9, 2.2], "900 K": [2.0, 2.0, 2.0, 2.2]}, "highest_power_factor_over_relaxation_time_1e10_W_per_m_K2_s": {"300 K": 12, "600 K": 30, "900 K": 46}, "doping_at_that_power_factor_per_cm3": {"300 K": 3e+20, "600 K": 6e+20, "900 K": 1e+21}, "seebeck_coefficient_at_that_power_factor_microvolt_per_K": {"300 K": 112, "600 K": 148, "900 K": 160}, "gap_of_these_bands_eV": 0.67}, "ground_state": {"method": "r²SCAN+rVV10", "program": "dft", "energy_above_hull_meV_per_atom": 2, "magnetic_order": "none"}, "notes_on_the_results": {"notes": ["The undoped crystal's own electrons and holes change the coefficient by 10 μV/K or more up to 10¹⁸ per cm³ at 600 K and up to 10¹⁹ at 900 K, and the second set's often at heavier doping and lower temperature too. Those values, of which some even have their sign reversed, hang on the gap, and on giving electrons and holes the same relaxation time. r²SCAN usually makes a gap too narrow. HSE06 gives these bands a gap of 0.91 eV.", "The bands have a gap of 0.67 eV, against a gap of 0.73 eV without spin–orbit coupling.", "Within 0.3 eV of their top, the valence bands have maxima at a point near k = (0.02, 0, 0.29) (2 valleys), at a point near k = (0.01, 0.11, 0) (2 valleys, 0.06 eV lower), at a point near k = (1, 0.19, 0) (2 valleys, 0.14 eV lower), at a point near k = (0, 0.23, 0.5) (2 valleys, 0.21 eV lower) and further off at other points. Here k is in the reciprocal axes of the conventional cell. Valleys with a barrier of under 15 meV between them count as one. Where two bands cross, the interpolation can make the crossing look like a valley.", "The sums count the calculated bands' states within 1.2 eV of the band edges, with BoltzTraP2's limit on the Fermi function's argument (fd._FD_XMAX) set to 60. For the second set, our script finds the mean squared velocity at each energy in bins of 0.005 meV, on up to eight randomly shifted k-meshes.", "BoltzTraP2 interpolated the bands from 2,469 k-points that symmetry leaves distinct, and misses further points near the edges by about 1 meV. The crystal's lattice planes lie up to 9.5 Å apart, so each k-point near a band edge was put on a line of 12 across the zone, at right angles to those planes. As a check, the sums were repeated with lines of half as many, and with a Fourier series that is smoother from one line to the next, each time with other random shifts. That changes the given tables of Seebeck coefficients and conductivities by 5% or less, with a coefficient's size taken as at least 86 μV/K and at most 500. Any that it changes by over 5%, or doesn't give, is null, as is an axis's coefficient wherever its conductivity is. So is any mass or power factor that rests on one, or itself changes by over 10%, or whose best doping isn't settled.", "The undoped values hang on the gap, and the coefficient above all on the assumption that electrons and holes have the same relaxation time. At 300 and 600 K they hold only for a perfect crystal, since a real one's defects can outnumber so few carriers."]}, "run_times": {"this_property": ["r²SCAN single point, 2 runs (10 atoms): 8 s (40 k-points) and 13 s (144 k-points) on 4 vCPUs (AMD EPYC).", "r²SCAN single point with band energies (10 atoms, 108 k-points, bands at 158 k-points): 12 s on 16 vCPUs (AMD EPYC).", "r²SCAN single point with band energies, 3 runs (10 atoms, 108 k-points): from 11 s (bands at 11 k-points) to 15 s (bands at 27 k-points) on 4 vCPUs (AMD EPYC), summing to 39 s.", "r²SCAN+SOC single point with band energies, 14 runs (10 atoms, 80 k-points): from 24 s (bands at 43 k-points) to 5.6 min (bands at 245 k-points) on 16 vCPUs, summing to 30 min.", "BoltzTraP2, band interpolation and Boltzmann transport, 2 runs (10 atoms, 9 bands): 1.7 min (2,136 irreducible k-points) and 1.8 min (2,469 irreducible k-points) on 16 vCPUs (AMD EPYC).", "BoltzTraP2, band interpolation and Boltzmann transport (10 atoms, 9 bands, 2,469 irreducible k-points): 71 s on 4 vCPUs (AMD EPYC).", "BoltzTraP2, band interpolation and search for valleys (10 atoms, 9 bands, 757 irreducible k-points): 17 s on 4 vCPUs (AMD EPYC).", "Together these used 9.0 vCPU-hours."]}}